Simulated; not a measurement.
{"material": "amorphous SiO₂/largely crystalline HfO₂ with an oxide layer of 50% Ag and 50% Ba", "family": "dipole layers between amorphous silica and largely crystalline hafnia", "design": {"dopant": "Ag", "codopant": "Ba", "share": 50}, "added_cations_1e14_per_cm2": {"Ag": 3.63, "Ba": 3.63}, "method": "Learned potentials made this structure. NEP89 quenched the two films, and PET-MAD relaxed them, and then, with every mass set to 25 u, melted the middle of the stack at 5000 K, held it at 3200 K for 4.5 ps, cooled it to 1400 K in 9 ps and then to 100 K, and relaxed it. r²SCAN at 500 eV (PAW, Γ point, dipole correction) then relaxed it for up to 12 steps, towards 0.12 eV/Å. Atoms tagged 0 stayed where the potentials put them, and those tagged 2 moved as one body. The undoped stacks' and crystalline oxides' values were calculated beforehand in the DFT code, with the same PAW files. A threshold shift is the vacuum step of a blank, which is the same stack with a layer of HfO₂, less this stack's.", "check_against_measurements": "This method missed its check: for six elements, differences between mean shifts were 0.32 V off, where 0.25 was allowed and predicting no change gives 0.44. That supports a large change's direction, and not its size. The other quantities are unchecked. No measured shift was compared for Ag. No measured shift was compared for Ba.", "limits": "There is no silicon channel, gate metal or fixed charge, and the layer was put at the interface by hand. The potentials have no explicit long-range electrostatics. PET-MAD's energies favour large dipoles more than r²SCAN's do, so it probably exaggerates differences between layers. The slab's free faces can set its gap. The melt's height is fixed by an assumed volume for each oxide, which the added thickness mostly repeats.", "note": "This is one small glass. Its step scatters from glass to glass by 0.6 to 1.2 V, depending on the layer, so only the mean of many is a prediction. A state's shares are as the DFT code divides it among the atoms, and another division would give other shares.", "zero_of_the_shifts": "The blank only adds HfO₂ to HfO₂, which should shift nothing, yet its vacuum step lies 0.26 ± 0.05 V from that of the stack with no layer, for an unknown cause. So the zero of these shifts is unsure by about that much, and those from the blank were mostly more negative than the measured ones.", "threshold_shift_of_all_cells_V": {"mean": -1.157, "standard_error": 0.089, "cells": 121, "mean_from_the_stack_with_no_layer": -0.899}, "r2SCAN": {"vacuum_step_hafnia_less_silica_eV": 1.071, "slab_gap_eV": 2.214, "highest_filled_state_shares": {"O": 0.51, "Si": 0.01, "Hf": 0.01, "Ba": 0.01, "Ag": 0.45}, "lowest_empty_state_shares": {"O": 0.5, "Si": 0.08, "Hf": 0.01, "Ba": 0.06, "Ag": 0.35}, "threshold_shift_V": -2.488, "largest_force_left_eV_per_angstrom": 0.089, "dopants": {"Ag": {"effective_coordination_number": 2.87, "oxygen_bond_angstrom": 2.224, "share_of_its_oxygens_on_Si": 0.67, "share_of_its_oxygens_on_Hf": 0.56}, "Ba": {"effective_coordination_number": 5.16, "oxygen_bond_angstrom": 2.714, "share_of_its_oxygens_on_Si": 0.55, "share_of_its_oxygens_on_Hf": 0.59}}, "Si_O_Si_bridges": 43, "oxygens_on_one_Si": 10, "O_O_bonds": 0}, "structure_from_the_learned_potentials": {"cell_angstrom": [10.5, 10.5, 29.0], "elements": "O O O O O O Si O O O O O Si Si O O Si O O Si O O Si Si O O O Si O Si Si O O O O O Si O O O Si O O Si Si Si O Si Si Si Si Si O O Si Si O O O O O Si O O Si O O O O O O O Hf O Hf Hf O Hf Hf Hf O Hf O O O O O O O Hf Hf O Hf Hf O O O O Hf O O O Hf O O O O Hf O O O O O Hf O O O Hf Hf Hf O Hf O O O Hf Hf O O O O O O O O O O Hf Hf O O O Hf O Ba O Ba Ba O O O Ag O Ag Ag Ba Ag O", "tags": "11011101000011110100001111110101011001101010001011111001111110011000000121112121222212212121211121221121211211122111211112222122112212222121112211111111111111", "positions_angstrom": [[10.497, 6.076, 11.534], [5.659, 0.068, 12.082], [5.738, 10.232, 6.243], [2.025, 0.388, 16.466], [4.704, 6.118, 16.164], [4.475, 1.656, 10.414], [6.43, 6.566, 7.471], [2.846, 7.14, 14.426], [1.25, 0.537, 7.356], [0.655, 1.933, 5.236], [3.642, 8.702, 6.681], [6.142, 5.999, 8.993], [4.483, 3.163, 14.409], [5.144, 6.828, 10.014], [10.071, 1.313, 9.029], [4.617, 8.284, 12.96], [0.728, 7.141, 7.872], [2.244, 1.954, 9.38], [9.621, 7.134, 5.326], [8.644, 1.46, 8.21], [10.139, 5.967, 7.63], [3.02, 0.403, 5.563], [3.456, 1.152, 16.473], [10.278, 1.918, 12.482], [3.652, 4.605, 14.221], [9.032, 1.72, 11.45], [9.091, 5.055, 13.555], [3.333, 5.823, 15.363], [0.461, 9.756, 5.13], [3.055, 7.954, 13.069], [0.999, 1.764, 8.393], [4.64, 5.821, 11.11], [2.16, 6.698, 7.22], [1.028, 7.23, 9.456], [6.609, 2.558, 11.565], [4.944, 6.432, 6.757], [1.363, 0.512, 5.74], [7.788, 2.438, 9.2], [7.156, 8.743, 13.083], [7.773, 0.113, 7.984], [3.417, 0.802, 9.546], [8.379, 9.39, 5.814], [8.597, 4.261, 11.018], [7.14, 9.61, 6.871], [4.124, 10.233, 6.62], [3.674, 7.267, 7.392], [5.993, 3.294, 14.837], [10.28, 2.947, 6.22], [0.892, 7.336, 11.036], [5.857, 8.93, 12.128], [1.608, 10.02, 11.689], [7.997, 2.77, 10.769], [0.291, 3.494, 12.256], [0.056, 8.493, 7.277], [9.87, 8.713, 5.824], [5.329, 1.622, 11.8], [0.46, 8.887, 11.352], [2.315, 7.134, 11.836], [2.294, 9.417, 13.052], [1.999, 5.577, 16.235], [1.018, 0.983, 11.964], [9.252, 5.818, 6.273], [8.962, 2.128, 6.758], [5.863, 8.187, 10.687], [9.7, 4.76, 12.12], [9.746, 4.379, 5.63], [3.961, 7.389, 8.987], [6.796, 8.162, 7.534], [7.65, 5.815, 6.679], [4.055, 0.388, 8.114], [0.745, 3.134, 7.536], [2.716, 10.139, 10.471], [5.162, 6.641, 22.339], [3.417, 9.848, 18.455], [5.222, 0.366, 18.623], [8.66, 5.74, 18.308], [5.162, 2.757, 23.813], [6.908, 8.279, 19.767], [3.412, 4.053, 23.443], [1.617, 0.376, 18.616], [1.662, 2.758, 23.815], [6.914, 9.304, 23.44], [10.412, 0.274, 22.054], [6.912, 2.804, 21.858], [8.656, 6.886, 20.107], [5.165, 8.009, 23.81], [5.162, 10.45, 23.865], [6.901, 4.504, 18.055], [3.41, 2.802, 21.858], [1.678, 5.653, 18.424], [3.412, 9.304, 23.44], [8.68, 9.398, 19.894], [6.91, 4.053, 23.443], [10.349, 3.098, 19.682], [6.981, 1.724, 18.203], [1.635, 4.179, 19.886], [3.412, 0.276, 22.051], [10.36, 4.49, 18.063], [8.66, 6.64, 22.341], [10.416, 8.054, 21.854], [1.609, 9.411, 20.072], [8.656, 1.668, 20.194], [10.413, 9.301, 23.442], [1.735, 1.68, 20.162], [3.414, 5.526, 22.054], [3.377, 7.013, 18.297], [5.111, 1.688, 20.164], [1.662, 6.64, 22.338], [10.35, 1.702, 18.22], [8.646, 4.216, 19.868], [3.483, 2.285, 15.32], [8.663, 8.008, 23.812], [8.662, 10.45, 23.87], [6.95, 3.11, 19.694], [3.441, 4.497, 18.19], [5.203, 9.407, 20.089], [10.413, 2.801, 21.861], [8.671, 0.333, 18.424], [10.428, 8.252, 19.735], [3.424, 3.129, 19.706], [0.008, 9.685, 18.181], [5.164, 1.39, 22.34], [3.414, 8.053, 21.856], [1.662, 5.199, 23.866], [5.162, 5.2, 23.867], [5.115, 5.697, 18.458], [1.662, 1.39, 22.342], [8.664, 2.759, 23.815], [6.835, 9.693, 18.231], [8.541, 6.168, 16.282], [8.659, 5.199, 23.869], [6.911, 5.526, 22.053], [1.625, 6.864, 20.189], [6.916, 8.054, 21.855], [1.662, 8.008, 23.809], [6.915, 0.278, 22.052], [1.663, 10.449, 23.868], [3.398, 8.322, 19.795], [10.411, 4.053, 23.444], [8.613, 0.012, 16.371], [5.167, 6.87, 20.192], [5.189, 4.204, 19.934], [8.664, 1.391, 22.344], [10.41, 5.526, 22.055], [2.939, 4.239, 11.401], [4.391, 2.404, 12.888], [8.283, 2.614, 15.936], [0.216, 9.159, 15.787], [3.449, 1.822, 18.026], [9.789, 1.529, 13.942], [4.85, 0.32, 16.474], [10.473, 5.614, 15.46], [10.498, 7.022, 18.132], [6.761, 5.34, 15.419], [8.056, 6.874, 13.405], [6.402, 8.609, 16.013], [8.407, 10.41, 13.574], [6.78, 7.054, 18.164]]}, "structure_after_r2SCAN": {"cell_angstrom": [10.5, 10.5, 29.0], "elements": "O O O O O O Si O O O O O Si Si O O Si O O Si O O Si Si O O O Si O Si Si O O O O O Si O O O Si O O Si Si Si O Si Si Si Si Si O O Si Si O O O O O Si O O Si O O O O O O O Hf O Hf Hf O Hf Hf Hf O Hf O O O O O O O Hf Hf O Hf Hf O O O O Hf O O O Hf O O O O Hf O O O O O Hf O O O Hf Hf Hf O Hf O O O Hf Hf O O O O O O O O O O Hf Hf O O O Hf O Ba O Ba Ba O O O Ag O Ag Ag Ba Ag O", "tags": "11011101000011110100001111110101011001101010001011111001111110011000000121112121222212212121211121221121211211122111211112222122112212222121112211111111111111", "positions_angstrom": [[10.488, 6.032, 11.5], [5.691, 0.02, 12.074], [5.738, 10.232, 6.243], [1.792, 0.175, 16.336], [4.577, 5.952, 16.117], [4.488, 1.586, 10.397], [6.43, 6.566, 7.471], [2.835, 7.021, 14.343], [1.25, 0.537, 7.356], [0.655, 1.933, 5.236], [3.642, 8.702, 6.681], [6.142, 5.999, 8.993], [4.36, 2.989, 14.408], [5.141, 6.818, 10.021], [10.071, 1.306, 9.011], [4.624, 8.239, 12.933], [0.728, 7.141, 7.872], [2.245, 1.945, 9.372], [9.621, 7.134, 5.326], [8.644, 1.46, 8.21], [10.139, 5.967, 7.63], [3.02, 0.403, 5.563], [3.22, 0.94, 16.344], [10.241, 1.878, 12.451], [3.551, 4.448, 14.188], [8.995, 1.677, 11.415], [9.055, 4.921, 13.486], [3.218, 5.685, 15.298], [0.461, 9.756, 5.13], [3.062, 7.898, 13.032], [0.999, 1.764, 8.393], [4.645, 5.81, 11.111], [2.16, 6.698, 7.22], [1.007, 7.23, 9.444], [6.575, 2.542, 11.545], [4.944, 6.432, 6.757], [1.363, 0.512, 5.74], [7.767, 2.421, 9.177], [7.182, 8.651, 13.038], [7.773, 0.113, 7.984], [3.4, 0.773, 9.552], [8.379, 9.39, 5.814], [8.584, 4.233, 10.942], [7.14, 9.61, 6.871], [4.124, 10.233, 6.62], [3.674, 7.267, 7.392], [5.859, 3.102, 14.868], [10.28, 2.947, 6.22], [0.881, 7.299, 11.031], [5.884, 8.885, 12.123], [1.586, 9.973, 11.685], [7.968, 2.741, 10.757], [0.283, 3.442, 12.138], [0.056, 8.493, 7.277], [9.87, 8.713, 5.824], [5.326, 1.564, 11.794], [0.436, 8.838, 11.356], [2.321, 7.098, 11.782], [2.309, 9.363, 13.016], [1.844, 5.467, 16.109], [0.977, 0.926, 11.94], [9.252, 5.818, 6.273], [8.962, 2.128, 6.758], [5.861, 8.181, 10.655], [9.69, 4.7, 12.054], [9.746, 4.379, 5.63], [3.961, 7.389, 8.987], [6.796, 8.162, 7.534], [7.65, 5.815, 6.679], [4.055, 0.388, 8.114], [0.745, 3.134, 7.536], [2.67, 10.106, 10.435], [4.944, 6.451, 22.208], [3.193, 9.669, 18.34], [5.006, 0.186, 18.486], [8.443, 5.591, 18.189], [4.943, 2.567, 23.682], [6.685, 8.107, 19.652], [3.194, 3.863, 23.312], [1.398, 0.199, 18.489], [1.444, 2.567, 23.684], [6.695, 9.114, 23.309], [10.194, 0.084, 21.923], [6.694, 2.613, 21.727], [8.458, 6.705, 19.959], [4.946, 7.819, 23.68], [4.944, 10.259, 23.734], [6.722, 4.337, 17.914], [3.192, 2.612, 21.727], [1.481, 5.482, 18.311], [3.194, 9.113, 23.309], [8.454, 9.223, 19.8], [6.692, 3.863, 23.312], [10.141, 2.921, 19.553], [6.778, 1.545, 18.074], [1.41, 4.007, 19.745], [3.194, 0.085, 21.92], [10.135, 4.32, 17.884], [8.442, 6.449, 22.21], [10.197, 7.863, 21.723], [1.392, 9.243, 19.952], [8.445, 1.483, 20.053], [10.194, 9.111, 23.311], [1.51, 1.512, 20.017], [3.195, 5.336, 21.923], [3.156, 6.842, 18.169], [4.889, 1.512, 20.017], [1.443, 6.449, 22.207], [10.111, 1.542, 18.069], [8.444, 4.044, 19.723], [3.286, 2.1, 15.209], [8.444, 7.818, 23.681], [8.443, 10.26, 23.739], [6.739, 2.929, 19.565], [3.23, 4.315, 18.066], [4.99, 9.241, 19.953], [10.195, 2.611, 21.73], [8.444, 0.145, 18.338], [10.218, 8.081, 19.634], [3.212, 2.942, 19.579], [-0.235, 9.522, 18.1], [4.945, 1.2, 22.209], [3.195, 7.862, 21.725], [1.444, 5.009, 23.735], [4.943, 5.009, 23.736], [4.912, 5.518, 18.343], [1.444, 1.199, 22.211], [8.445, 2.568, 23.684], [6.635, 9.516, 18.105], [8.379, 6.192, 16.141], [8.44, 5.009, 23.738], [6.692, 5.335, 21.922], [1.409, 6.687, 20.056], [6.697, 7.864, 21.724], [1.443, 7.817, 23.678], [6.696, 0.087, 21.922], [1.445, 10.258, 23.737], [3.182, 8.147, 19.675], [10.193, 3.863, 23.314], [8.444, -0.202, 16.221], [4.946, 6.7, 20.058], [4.987, 4.023, 19.794], [8.446, 1.2, 22.213], [10.192, 5.335, 21.924], [2.937, 4.206, 11.502], [4.34, 2.3, 12.855], [8.31, 2.491, 15.954], [0.006, 8.683, 15.84], [3.221, 1.633, 17.883], [9.77, 1.586, 13.923], [4.614, 0.107, 16.344], [10.318, 5.362, 15.357], [10.32, 6.873, 17.989], [6.658, 5.115, 15.348], [7.968, 6.738, 13.444], [6.209, 8.406, 15.902], [8.346, 10.354, 13.896], [6.573, 6.876, 18.051]]}, "run_times": ["melt and quench of 2 cells with the learned potential PET-MAD, 64 runs (158 atoms): 1,926 to 5,491 s each on 4 vCPUs (AMD EPYC, Intel Xeon).", "r²SCAN relaxation, 122 runs (158 atoms): 113 to 1,238 s each on 16 vCPUs (AMD EPYC, Intel Xeon).", "HSE06 single point, 3 runs (158 atoms): 436 to 869 s each on 16 vCPUs (AMD EPYC, Intel Xeon)."]}